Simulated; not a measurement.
{"formula": "NiIrTe6", "space_group": "R-3", "property": "orbital make-up of the electronic states", "method": {"name": "r²SCAN, with Löwdin's projections of the states", "program": "our DFT code", "known_error": "In our tests on 61 crystals, our DFT code and VASP agreed within 0.05 eV on a centre and 1 point on a share nine times in ten, but another choice of orbitals often changes a share by 10 to 60% of itself, and typically moves a centre by 0.1 eV, or by 0.3 for an early metal's d and 0.7 for a metal's p."}, "notes": ["Our DFT code projects the states on free atoms' orbitals, made orthogonal by Löwdin's method, and our own script averages over energy, so counts and shares are approximate.", "A shell's centre is the mean energy of the middle 80% of its filled states, over all its element's atoms, and its marks are the means around their 10% and 90% points. Its count includes its share of the bonds, so a formally empty shell has one too.", "Energies are from the Fermi level, and states are counted down to −12 eV, or −17 for Te 5s and Te 5p. A shell may have gaps between its marks, so its centre is a mean and needn't be a level. Weight in a distant band can pull a mark far out, and the centre too.", "Densities of states are of both spins, and are converged to about 5%, except beside narrow peaks and in dips. Those at the Fermi level are averaged over about 0.1 eV, so beside a steep edge they take in its tail.", "The rest of the states lies in shells that aren't named, such as most elements' outer s, or in no orbital, as between the atoms. Most metals' empty p shells aren't projected on, so their neighbours' counts and shares take in part of that weight.", "These states are calculated without spin–orbit coupling, which would split Ir 5d and Te 5p."], "values": {"filled_shells": {"Ni 3d": {"electrons_per_atom": 8.8, "centre_eV": -2.61, "lower_mark_eV": -4.0, "upper_mark_eV": -1.6}, "Ir 5d": {"electrons_per_atom": 8.0, "centre_eV": -3.32, "lower_mark_eV": -5.6, "upper_mark_eV": -1.4}, "Te 5s": {"electrons_per_atom": 1.9, "centre_eV": -11.71, "lower_mark_eV": -13.2, "upper_mark_eV": -7.1}, "Te 5p": {"electrons_per_atom": 4.1, "centre_eV": -3.52, "lower_mark_eV": -6.4, "upper_mark_eV": -0.9}}, "states_at_the_fermi_level_per_eV_per_atom": 0.56, "mean_states_per_eV_per_atom_in_ranges_from_the_fermi_level": {"−1.5 to 0 eV": 0.53, "−0.3 to 0 eV": 0.45, "0 to 0.3 eV": 0.5, "0 to 1.5 eV": 0.66}, "shares_at_the_fermi_level_percent": {"Te 5p": 66, "Ni 3d": 15, "Ir 5d": 12, "Te 5s": 4, "the rest": 3}, "states_at_the_fermi_level_per_eV_per_atom_of_its_element": {"Ni 3d": 0.67, "Ir 5d": 0.52, "Te 5s": 0.033, "Te 5p": 0.49}}, "structure": {"cell": {"a": 6.518, "c": 16.079}, "sites": [["Ni", "3a", 0, 0, 0], ["Ir", "3b", 0, 0, 0.5], ["Te", "18f", 0.0035, 0.3095, 0.7485]], "relaxed_in": "r²SCAN", "starting_structure": "a calculated one from the Alexandria database"}, "ground_state": {"method": "r²SCAN", "program": "our DFT code", "energy_above_hull_meV_per_atom": 122, "magnetic_order": "none"}, "notes_on_the_results": {"notes": ["Within 1.5 eV of the Fermi level the density of states, per eV and atom and averaged over about 0.1 eV, is highest (0.95) at the lower end of that range. Within 1.5 eV of the Fermi level it is lowest (0.35) at −0.90 eV."]}, "run_times": {"this_property": ["Our DFT code, r²SCAN single point with density of states (8 atoms, 7×7×7 k-mesh, 13×13×13 k-mesh for the density of states): 17 s on 16 vCPUs (AMD EPYC)."]}}